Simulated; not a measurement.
{"series": "Hyperfine couplings: added H atoms in amorphous In–Ga–Zn oxide (In:Ga:Zn = 3:1:1)", "what_changes": "the site", "about": "These values are gathered from the members' own records, and the series may have further members that aren't given here. A pair of members is compared in the methods that have both. The methods disagree on it if two put it in opposite orders, each by more than any stated margin, and it's otherwise too close to tell if one is within that margin. Signs are counted likewise. A percentage is null where the mean size is within the margin. Agreement between methods doesn't show that they're right.", "quantities": [{"quantity": "the standard deviation of the whole ESR pattern at charge 0 (with a neutral H atom or a hole on O), in mT", "methods_and_checks": ["Plane-wave PAW DFT in VASP 6.6.1, with the potentials In_d, Ga_d_GW, Zn, O and H, at 450 eV, in a periodic amorphous cell of about 72 metal atoms, made self-consistent at the one k-point (¼, ¼, ¼). Each run begins with a rough one in PBEsol, which in a charged cell gives a BRMIX warning, as it starts from neutral atoms. Every run is a single point at a structure that r²SCAN relaxed in our DFT code, in a cell that a learned potential had quenched. A defect's structure is a minimum from a search about one site. It needn't be the lowest there, nor its charge the stable one. The cell has one defect for about 100 O, and a uniform background cancels any charge. Its O are matched to the perfect film's by the least movement, which also names any vacant site, and a distance from the defect is from the nearest of that site and its H. r²SCAN and LAK are meta-GGAs, and HSE06 is a screened hybrid. A hyperfine coupling, as ESR or ENDOR sees it, is between the cell's one unpaired electron and a nucleus, with the atoms at rest, scalar relativity and no spin–orbit coupling. It has an isotropic (Fermi contact) part and a dipolar one, and its principal values include both. The core's polarisation is included for O, and left out for the metals. The nuclear g-factors are 5.586 for ¹H, −0.758 for ¹⁷O, 1.231 for ¹¹⁵In, 1.344 for ⁶⁹Ga and 0.350 for ⁶⁷Zn, from PySCF's table. An atom's spin is that within its own sphere, so the atoms' spins add up to less than one, and H's small sphere holds only about 37% of a neutral H atom's. The spread is the share of the atoms over which the spin lies, by the participation ratio of their spins' sizes. The pattern's standard deviation is that in field of all the ESR lines together, resolved splittings included, from the couplings of all the cell's In, Ga and H, taken as those isotopes, over all directions, at a g of 2 and in a much greater field. It isn't one line's width, and where one nucleus gives most of it, ESR may see separate lines. In, Ga and Zn count as bonded to O within 2.65, 2.35 and 2.5 Å, and to H within 2.45, 2.2 and 2.25, and H to O within 1.3. Such a form is almost never the stable one, and many sites have none. Of about 2,100, 99% lay over the mean of the two neighbouring charges in HSE06, and a neutral H atom by 1.7 to 3.2 eV. In eight small radicals in r²SCAN, each element's largest principal values were on average within 3% of those of PySCF with all electrons. In another, whose spin lies in a p orbital of O, r²SCAN's isotropic part there was 50% too large, and HSE06's 4%. At a Zn with spin in its d shell, the core's term that is left out can exceed the isotropic coupling. In six defects' cells in r²SCAN, four k-points moved the largest isotropic coupling by at most 3%, though in three the gap closed, so a larger cell, which wasn't tried, might not hold the electron so. LAK's and HSE06's values are at r²SCAN's structure, and would differ at their own. No second code has repeated a film. Against the largest principal values at ten nuclei, of interstitial Zn in ZnSe, H in CaF₂, muonium in MgO and the radicals ZnH, GaO and InO, HSE06's median miss was 5%, with eight within 30%, which passes our bars of 15% and three quarters. r²SCAN's was 5%, and LAK's 6%. But the only Ga and In among them, in GaO and InO, were 46 and 68% too small in HSE06, 30 and 44% in r²SCAN, and 10 and 12% in LAK. We found no measured coupling of a vacancy, or in a film."], "members": [{"member": "cell 2, site 159", "note": "Its form relaxes to another structure in HSE06, and ionises.", "r²SCAN": 19.4, "LAK": 20.1, "HSE06": 20.1}, {"member": "cell 4, site 144", "note": "Its form relaxes to another structure in HSE06, and ionises.", "r²SCAN": 29.9, "LAK": 28.4, "HSE06": 37.3}, {"member": "cell 5, site 99", "note": "Its form relaxes to another structure in HSE06, and ionises."}]}, {"quantity": "¹H's isotropic coupling at an H that isn't a hydroxyl's at charge 0 (with a neutral H atom or a hole on O), in MHz", "methods_and_checks": ["Plane-wave PAW DFT in VASP 6.6.1, with the potentials In_d, Ga_d_GW, Zn, O and H, at 450 eV, in a periodic amorphous cell of about 72 metal atoms, made self-consistent at the one k-point (¼, ¼, ¼). Each run begins with a rough one in PBEsol, which in a charged cell gives a BRMIX warning, as it starts from neutral atoms. Every run is a single point at a structure that r²SCAN relaxed in our DFT code, in a cell that a learned potential had quenched. A defect's structure is a minimum from a search about one site. It needn't be the lowest there, nor its charge the stable one. The cell has one defect for about 100 O, and a uniform background cancels any charge. Its O are matched to the perfect film's by the least movement, which also names any vacant site, and a distance from the defect is from the nearest of that site and its H. r²SCAN and LAK are meta-GGAs, and HSE06 is a screened hybrid. A hyperfine coupling, as ESR or ENDOR sees it, is between the cell's one unpaired electron and a nucleus, with the atoms at rest, scalar relativity and no spin–orbit coupling. It has an isotropic (Fermi contact) part and a dipolar one, and its principal values include both. The core's polarisation is included for O, and left out for the metals. The nuclear g-factors are 5.586 for ¹H, −0.758 for ¹⁷O, 1.231 for ¹¹⁵In, 1.344 for ⁶⁹Ga and 0.350 for ⁶⁷Zn, from PySCF's table. An atom's spin is that within its own sphere, so the atoms' spins add up to less than one, and H's small sphere holds only about 37% of a neutral H atom's. The spread is the share of the atoms over which the spin lies, by the participation ratio of their spins' sizes. The pattern's standard deviation is that in field of all the ESR lines together, resolved splittings included, from the couplings of all the cell's In, Ga and H, taken as those isotopes, over all directions, at a g of 2 and in a much greater field. It isn't one line's width, and where one nucleus gives most of it, ESR may see separate lines. In, Ga and Zn count as bonded to O within 2.65, 2.35 and 2.5 Å, and to H within 2.45, 2.2 and 2.25, and H to O within 1.3. Such a form is almost never the stable one, and many sites have none. Of about 2,100, 99% lay over the mean of the two neighbouring charges in HSE06, and a neutral H atom by 1.7 to 3.2 eV. In eight small radicals in r²SCAN, each element's largest principal values were on average within 3% of those of PySCF with all electrons. In another, whose spin lies in a p orbital of O, r²SCAN's isotropic part there was 50% too large, and HSE06's 4%. At a Zn with spin in its d shell, the core's term that is left out can exceed the isotropic coupling. In six defects' cells in r²SCAN, four k-points moved the largest isotropic coupling by at most 3%, though in three the gap closed, so a larger cell, which wasn't tried, might not hold the electron so. LAK's and HSE06's values are at r²SCAN's structure, and would differ at their own. No second code has repeated a film. Against the largest principal values at ten nuclei, of interstitial Zn in ZnSe, H in CaF₂, muonium in MgO and the radicals ZnH, GaO and InO, HSE06's median miss was 5%, with eight within 30%, which passes our bars of 15% and three quarters. r²SCAN's was 5%, and LAK's 6%. But the only Ga and In among them, in GaO and InO, were 46 and 68% too small in HSE06, 30 and 44% in r²SCAN, and 10 and 12% in LAK. We found no measured coupling of a vacancy, or in a film."], "members": [{"note": "Its form relaxes to another structure in HSE06, and ionises.", "r²SCAN": 931.0, "LAK": 935.0, "HSE06": 1004.0}, {"note": "Its form relaxes to another structure in HSE06, and ionises.", "r²SCAN": 655.0, "LAK": 645.0, "HSE06": 675.0}, {"note": "Its form relaxes to another structure in HSE06, and ionises."}]}, {"quantity": "⁶⁷Zn's isotropic coupling at the metal with the most spin at charge 0 (with a neutral H atom or a hole on O), in MHz", "methods_and_checks": ["Plane-wave PAW DFT in VASP 6.6.1, with the potentials In_d, Ga_d_GW, Zn, O and H, at 450 eV, in a periodic amorphous cell of about 72 metal atoms, made self-consistent at the one k-point (¼, ¼, ¼). Each run begins with a rough one in PBEsol, which in a charged cell gives a BRMIX warning, as it starts from neutral atoms. Every run is a single point at a structure that r²SCAN relaxed in our DFT code, in a cell that a learned potential had quenched. A defect's structure is a minimum from a search about one site. It needn't be the lowest there, nor its charge the stable one. The cell has one defect for about 100 O, and a uniform background cancels any charge. Its O are matched to the perfect film's by the least movement, which also names any vacant site, and a distance from the defect is from the nearest of that site and its H. r²SCAN and LAK are meta-GGAs, and HSE06 is a screened hybrid. A hyperfine coupling, as ESR or ENDOR sees it, is between the cell's one unpaired electron and a nucleus, with the atoms at rest, scalar relativity and no spin–orbit coupling. It has an isotropic (Fermi contact) part and a dipolar one, and its principal values include both. The core's polarisation is included for O, and left out for the metals. The nuclear g-factors are 5.586 for ¹H, −0.758 for ¹⁷O, 1.231 for ¹¹⁵In, 1.344 for ⁶⁹Ga and 0.350 for ⁶⁷Zn, from PySCF's table. An atom's spin is that within its own sphere, so the atoms' spins add up to less than one, and H's small sphere holds only about 37% of a neutral H atom's. The spread is the share of the atoms over which the spin lies, by the participation ratio of their spins' sizes. The pattern's standard deviation is that in field of all the ESR lines together, resolved splittings included, from the couplings of all the cell's In, Ga and H, taken as those isotopes, over all directions, at a g of 2 and in a much greater field. It isn't one line's width, and where one nucleus gives most of it, ESR may see separate lines. In, Ga and Zn count as bonded to O within 2.65, 2.35 and 2.5 Å, and to H within 2.45, 2.2 and 2.25, and H to O within 1.3. Such a form is almost never the stable one, and many sites have none. Of about 2,100, 99% lay over the mean of the two neighbouring charges in HSE06, and a neutral H atom by 1.7 to 3.2 eV. In eight small radicals in r²SCAN, each element's largest principal values were on average within 3% of those of PySCF with all electrons. In another, whose spin lies in a p orbital of O, r²SCAN's isotropic part there was 50% too large, and HSE06's 4%. At a Zn with spin in its d shell, the core's term that is left out can exceed the isotropic coupling. In six defects' cells in r²SCAN, four k-points moved the largest isotropic coupling by at most 3%, though in three the gap closed, so a larger cell, which wasn't tried, might not hold the electron so. LAK's and HSE06's values are at r²SCAN's structure, and would differ at their own. No second code has repeated a film. Against the largest principal values at ten nuclei, of interstitial Zn in ZnSe, H in CaF₂, muonium in MgO and the radicals ZnH, GaO and InO, HSE06's median miss was 5%, with eight within 30%, which passes our bars of 15% and three quarters. r²SCAN's was 5%, and LAK's 6%. But the only Ga and In among them, in GaO and InO, were 46 and 68% too small in HSE06, 30 and 44% in r²SCAN, and 10 and 12% in LAK. We found no measured coupling of a vacancy, or in a film."], "members": [{"member": "cell 2, site 159, Zn 65 (4 O and 1 H)", "note": "Its form relaxes to another structure in HSE06, and ionises.", "r²SCAN": 17.0, "LAK": 13.0, "HSE06": 20.0}, {"member": "cell 4, site 144, Zn 56 (5 O)", "note": "Its form relaxes to another structure in HSE06, and ionises.", "r²SCAN": -22.0, "LAK": -22.0, "HSE06": -21.0}, {"member": "cell 5, site 99, Zn 61 (4 O and 1 H)", "note": "Its form relaxes to another structure in HSE06, and ionises."}]}]}